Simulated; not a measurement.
{"step": "CH3C(CH2)N* → CH3CCH2* + N*", "face": "ε-TaN(10-11)", "about": "Part of a network of reactions for the thermal atomic layer deposition of TaN on itself. The slab was cut from the crystal at rev-vdW-DF2's lattice (a = 5.210, c = 2.913 Å), and is 9.2 Å thick, with its lowest 58% of atoms held and N outermost. In rev-vdW-DF2 it had the lowest surface energy of 12 endings with the film's own formula, of 4 low-index faces that aren't polar, each in its smallest cell. In rev-vdW-DF2's tests of this slab with Cl, CO and an adatom, a finer k-mesh than the energies' moved an energy of adsorption by up to 0.02 eV (0.7%), a wider cell (where the site was the same) by 0.006 eV (0.3%), and more held layers by 0.03 eV (1.1%), where the percentages are of those energies' mean size. Vibrations are taken on a rigid slab, so by the reduced mass the stretch of a bond to one of its N, other than H's, can be a quarter or more too low. The film is taken to be this form of the crystal, though it may grow in another, or be amorphous.", "method": "Plane-wave PAW DFT in our DFT code. rev-vdW-DF2 made the structures and vibrations, from starts that learned potentials proposed, and r²SCAN+rVV10, optB88-vdW and RPBE are single points on those structures. optB88-vdW is close kin to rev-vdW-DF2, so their agreement shows little, and RPBE has no dispersion, so it binds large fragments too weakly. A star marks what is adsorbed. Each fragment is alone in its cell on a clean face, where a film that grows is crowded and rough. Energies are electronic, with no zero-point energy unless they say so. The slab is Ta48N48, with its lowest 56 atoms held, in a cell of 1.12 nm² by 25 Å, with a dipole correction. Its k-mesh is 2×2 shifted for structures and 3×3 shifted for energies, which are extrapolated from a Gaussian smearing of 0.2 eV. Each energy had a search for lower electronic states. rev-vdW-DF2's also tested for a magnet, and the other methods have spin only where it found one. Wavenumbers are with the slab held still, so by the reduced mass the stretch of a bond to one of its atoms is too low, by up to about half where that atom is much the lighter. Reactants and products are each at their lowest found, and apart, from runs that aren't among those timed here. Atoms count as bonded within 1.22 times the sum of their covalent radii plus 0.1 Å, and hollows of different stacking aren't told apart.", "search": "The learned potential PET-MAD began 18 scans and 40 guesses with the bonds half made, and refined the lowest, which it also tried at 24 other places. Another learned potential climbed from 32 copies of the lowest tops. DFT tried 1 of the lowest paths, and a lower one may exist. Moves between sites and conformers are taken to be faster than the step. One calculator jumped between all these structures, which is the likely cause of any warning on its trajectory's energy.", "known_errors": ["Against 15 barriers of small molecules on Ru, Rh, Ir and NiAl, derived from measurements (three are those of functionals that match molecular beams, one of them RPBE), the mean absolute error was 0.41 eV (46% of the mean size) in rev-vdW-DF2, 0.50 (55%) in r²SCAN+rVV10, 0.35 (39%) in optB88-vdW and 0.16 (18%) in RPBE. On average rev-vdW-DF2 put the 7 from the gas 0.56 eV (77%) too low, the 5 splittings on the surface 0.29 eV (31%) too low and the 3 recombinations 0.28 eV (22%) too high. In rev-vdW-DF2, 29 differences between them of over 0.2 eV (0.87 on average) were 58% off, and 86% had the right sign. So rev-vdW-DF2 missed our pass mark (0.2 eV and 25%, with differences under 50% off and 85% right in sign). RPBE met it. Trends between faces are barely tested. No measured case had a halogen, a precursor or a large ligand, or was on Mo or a silicide.", "A random 162 steps were searched again on PET-MAD alone, about three times as hard and from another seed. In rev-vdW-DF2 its top was over 0.1 eV lower (about 14% of a typical barrier) in 24, and that much higher in 11. Only 10 of the lower ones were converged saddles that lead to the products, and those were at most 0.5 eV lower.", "As a test of the program alone, VASP made r²SCAN+rVV10 single points on the same structures for 1099 steps of smaller fragments without spin. Its barriers differed from our DFT code's by a mean 0.004 eV (0.6% of their mean size), and by at most 0.03."], "outcome": "The top is a saddle that was converged on DFT's forces, with a negative curvature along its mode. DFT relaxations from its two sides gave the structures before and after it. Those could stop at 0.05 eV/Å, so either may be a shelf and no true minimum.", "top_above_the_reactants_eV": {"rev-vdW-DF2": 1.61, "r²SCAN+rVV10": 1.79, "optB88-vdW": 1.48, "RPBE": 1.34, "range": "0.45 eV, 29% of their mean size (0.31 eV without RPBE)"}, "reaction_energy_eV": {"rev-vdW-DF2": -0.13, "r²SCAN+rVV10": -0.15, "optB88-vdW": -0.17, "RPBE": -0.13, "range": "0.04 eV, 28% of their mean size (0.04 eV without RPBE)", "signs": "agree"}, "rates": {"about": "By transition-state theory, at kT/h over the highest in free energy of the top and the two sides, with no tunnelling, diffusion or count of equivalent paths. Where two fragments meet, a constant is per site, and is to be multiplied by both coverages. The adsorbate's atoms vibrate harmonically on a rigid slab, with imaginary modes and those under 50 cm⁻¹ raised to that, which understates the entropy of what is loosely bound.", "°C": [200, 300, 400], "forward": {"rev-vdW-DF2_zero_point_change_to_the_top_eV": -0.09, "rev-vdW-DF2_prefactor_over_the_top_at_300_°C_per_s": "1.3e+13", "log10_rate_constant_per_s": {"rev-vdW-DF2": [-3.2, -0.3, 1.8], "r²SCAN+rVV10": [-5.1, -1.9, 0.4], "optB88-vdW": [-1.8, 0.9, 2.7], "RPBE": [-0.3, 2.1, 3.8], "range": [4.8, 4.0, 3.4], "range_without_RPBE": [3.3, 2.8, 2.3]}}, "backward": {"rev-vdW-DF2_zero_point_change_to_the_top_eV": 0.01, "rev-vdW-DF2_prefactor_over_the_top_at_300_°C_per_s": "1.3e+13", "log10_rate_constant_per_s": {"rev-vdW-DF2": [-5.6, -2.3, 0.0], "r²SCAN+rVV10": [-7.8, -4.1, -1.5], "optB88-vdW": [-4.7, -1.5, 0.7], "RPBE": [-2.8, 0.0, 2.0], "range": [5.0, 4.1, 3.5], "range_without_RPBE": [3.1, 2.6, 2.2]}}}, "in_rev-vdW-DF2": {"apart": {"CH3C(CH2)N*": "C to 1 Ta; C to 2 Ta; N to 3 Ta", "CH3CCH2*": "C to 2 Ta; H to 1 Ta (×2); C to 3 Ta; C to 1 Ta", "N*": "N to 3 Ta"}, "along_the_path": {"before": {"eV_against_the_top_on_the_structures_mesh": -0.91, "parting_C4–N9_Å": 1.35, "bonded": "C to 1 Ta (×2); N to 3 Ta"}, "top": {"eV_against_the_top_on_the_structures_mesh": 0.0, "parting_C4–N9_Å": 2.12, "bonded": "C to 1 Ta (×2); N to 3 Ta"}, "after": {"eV_against_the_top_on_the_structures_mesh": -0.18, "parting_C4–N9_Å": 2.69, "bonded": "C to 1 Ta (×2); H to 1 Ta; N to 3 Ta"}}, "at_the_top": {"bonds_to_the_slab_Å": {"C1–Ta(s)": [2.27], "C4–Ta(s)": [2.23], "N9–Ta(s)": [2.0, 2.17, 2.31]}, "own_bonds_Å": {"C1–H2": 1.1, "C1–H3": 1.11, "C1–C4": 1.44, "C4–C5": 1.5, "C5–H6": 1.11, "C5–H7": 1.1, "C5–H8": 1.1}, "bader_charge_e": -1.77, "bader_charges_e": {"C1": -0.36, "H2": 0.01, "H3": 0.05, "C4": -0.23, "C5": 0.04, "H6": 0.02, "H7": 0.02, "H8": 0.0, "N9": -1.32}, "work_function_eV": {"clean": 4.28, "with_it": 4.19}, "d_band_centre_of_the_bonded_atoms_when_clean_eV": 0.9, "largest_move_of_a_slab_atom_Å": 0.34, "wavenumbers_cm-1": "312i 122 161 230 249 275 326 388 414 485 539 607 824 910 969 985 1126 1190 1330 1357 1402 1422 2844 2904 2961 2967 3014", "structure_Å": "C1 0.00 0.00 1.57; H2 0.56 -0.23 2.50; H3 -0.84 -0.72 1.42; C4 -0.52 1.34 1.43; C5 -0.63 2.19 2.66; H6 -1.44 1.75 3.27; H7 0.29 2.16 3.27; H8 -0.89 3.23 2.44; N9 0.75 2.67 0.39; Ta(s) 0.82 -0.67 -0.43; Ta(s) -1.21 1.97 -0.59; Ta(s) 2.06 1.93 -1.17; Ta(s) 0.76 4.47 -0.49"}}, "run_times": ["a search for a fragment's poses with the learned potential PET-MAD (105 atoms): 541 s on 16 vCPUs (AMD EPYC).", "a search for a step's saddles with the learned potential PET-MAD (105 atoms): 999 s on 16 vCPUs (Intel Xeon).", "rev-vdW-DF2 search for a saddle and its ends in our DFT code, with the learned potential PET-MAD choosing the steps (105 atoms): 827 s on 16 vCPUs (Intel Xeon).", "rev-vdW-DF2 relaxation of a slab in our DFT code (96 atoms): 72 s on 16 vCPUs (AMD EPYC).", "rev-vdW-DF2 single point on a slab in our DFT code, with a search for lower electronic states, 3 runs (96 to 105 atoms): 51 to 1,028 s each on 16 vCPUs (Intel Xeon).", "r²SCAN+rVV10 single point on a slab in our DFT code, with a search for lower electronic states, 2 runs (96 to 105 atoms): 479 to 514 s each on 16 vCPUs (Intel Xeon).", "optB88-vdW single point on a slab in our DFT code, with a search for lower electronic states, 2 runs (96 to 105 atoms): 78 to 217 s each on 16 vCPUs (AMD EPYC, Intel Xeon).", "RPBE single point on a slab in our DFT code, with a search for lower electronic states, 2 runs (96 to 105 atoms): 80 to 153 s each on 16 vCPUs (Intel Xeon).", "searches for saddles and their ends with a learned potential, and not DFT (105 atoms): 19 s on one shared H100.", "rev-vdW-DF2 force constants of an adsorbate by finite differences in our DFT code, 2 runs (105 atoms): 617 to 847 s each on 16 vCPUs (AMD EPYC)."]}